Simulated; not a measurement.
{"formula": "YPd3", "space_group": "Pm-3m", "property": "relaxed structure and ground state", "method": {"name": "BLYP", "program": "dft", "in_general": "The crystal is relaxed with density functional theory in a plane-wave PAW code, using BLYP, a GGA functional, with spin. DFT starts from a learned potential's guess (PET-MAD or PET-OMat) where that lies near the starting structure, and from the starting structure too where the guess goes far. A few collinear magnetic orders are tried wherever a moment survives, and the relaxation keeps the starting symmetry unless such an order lowers it. All this is at 0 K, for perfectly ordered crystals, without zero-point energy, spin–orbit coupling, a Hubbard U or long-range dispersion forces."}, "structure": {"cell": {"a": 4.207}, "sites": [["Y", "1a", 0, 0, 0], ["Pd", "3c", 0, 0.5, 0.5]], "relaxed_in": "BLYP", "starting_structure": "a measured one from the Crystallography Open Database", "before_relaxation": {"space_group": "Pm-3m", "cell": {"a": 4.068}, "sites": [["Y", "1a", 0, 0, 0], ["Pd", "3c", 0, 0.5, 0.5]]}}, "values": {"volume_Å3_per_atom": 18.61, "density_g_per_cm3": 9.11, "formation_energy_eV_per_atom": -0.923, "band_gap_eV": 0.0, "magnetic_order": "none"}, "measured": ["Measured at an unlisted temperature: a = 4.068 Å (Loebich and Raub, Journal of the Less-Common Metals 30, 47, 1973; COD 1522384). The relaxed volume is 10.6% larger."], "notes_on_the_results": {"notes": ["Relaxed YPd₃: space group Pm-3m, 4 atoms in the primitive cell, 18.61 Å³ per atom, 9.11 g/cm³", "Neighbours: Y has 12 Pd at 2.97 Å [cuboctahedron]. Pd has 4 Y at 2.97 Å and 8 Pd at 2.97 Å [cuboctahedron].", "Formation energy: −0.923 eV per atom, from hcp Y (space group P6_3/mmc) and fcc Pd (space group Fm-3m, ferromagnetic in BLYP, unlike the real metal).", "Magnetism: no moments. No lower state came from starting with parallel spins.", "Band gap (BLYP): none, so it is a metal. The density of states at the Fermi level, averaged over about 0.1 eV, is 0.32 per eV per atom."]}, "run_times": {"this_calculation": ["BLYP single point, 4 runs (4 atoms): from 3 s (128 k-points, spin-polarised) to 4 s (500 k-points, spin-polarised, light settings) on 4 vCPUs (AMD EPYC), summing to 14 s.", "BLYP relaxation, 2 runs (4 atoms): 6 s (9×9×9 k-mesh, 6 steps) and 7 s (2,916 k-points, 4 steps) on 4 vCPUs (AMD EPYC).", "BLYP single point with band energies (4 atoms, 686 k-points, bands at 118 k-points): 5 s on 4 vCPUs (AMD EPYC).", "Together these used 2.1 vCPU-minutes."]}}